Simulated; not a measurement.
{"formula": "CoNb2O6", "space_group": "Pbcn", "property": "surface energy and band edges", "of": {"face": "(1 1 0)", "termination": "O, with O at 0.48 Å and CoNb at 0.63 Å beneath it as cut"}, "method": {"name": "r²SCAN+U (U = 2.3 eV on Co) on a slab, with HSE06 for the band edges that are marked so", "program": "dft", "known_error": "Magnets with a gap are untested, and on ten faces of other crystals ionisation energies were on average 0.8 eV too low in r²SCAN and 0.4 eV off in HSE06, and up to 1.7 and 1.1 too low. No slab in those tests had a U."}, "notes": ["The slab was started in the crystal's magnetic order, and no other was tried at the face.", "The moments are sizes, for each element's outermost atoms, however deep those lie. Each is within a sphere whose radius is about 0.4 of its atom's shortest bond, so a change in that bond at the face changes the value by that alone.", "The cut breaks 10.4 Co–O (2.10 Å) and 5.2 Nb–O (1.95 Å) bonds per nm², for the two new faces together.", "The slab is bare and stoichiometric. A learned potential (PET-OMat) chose its cut and starting positions, from which r²SCAN+U relaxed it, with its middle held. A reconstruction may have been missed.", "The remaining notes are on the crystal's structure and ground state.", "In our tests on oxides, the gap in r²SCAN with a U missed measured ones by 0.5 eV on average, and was about as often too wide as too narrow.", "r²SCAN+U can choose the wrong magnetic order, or give one to a crystal that really has none."], "caution": "Some of these results are doubtful; see the notes after them.", "structure": {"cell": {"a": 14.157, "b": 5.744, "c": 5.046}, "sites": [["Co", "4c", 0, 0.1588, 0.25], ["Nb", "8d", 0.1598, 0.3188, 0.7482], ["O", "8d", 0.0789, 0.1188, 0.907], ["O", "8d", 0.0958, 0.3947, 0.425], ["O", "8d", 0.2445, 0.3753, 0.0773]], "relaxed_in": "r²SCAN+U (U = 2.3 eV on Co)", "starting_structure": "a measured one from the Crystallography Open Database", "slab": {"atoms": 108, "thickness_A": 16.0, "surface_cell": {"a": 5.05, "b": 15.28, "gamma": 90.0}}}, "values": {"surface_energy_J_per_m2": 1.05, "ionisation_energy_eV": 6.6, "electron_affinity_eV": 3.72, "ionisation_energy_hse06_eV": 7.01, "electron_affinity_hse06_eV": 3.37, "gap_at_face_eV": 2.88, "tensile_surface_stress_averaged_over_directions_N_per_m": -0.7, "outer_atoms_move_out_from_slab_middle_A": {"O": 0.05}, "moment_within_spheres_of_topmost_atoms_μB": {"Co": 2.52}, "their_moment_within_spheres_in_the_crystal_μB": {"Co": 2.61}}, "ground_state": {"method": "r²SCAN+U", "program": "dft", "energy_above_hull_meV_per_atom": 0, "magnetic_order": "ferromagnetic", "kind_of_order_is_decided_in_this_method": false}, "notes_on_the_results": {"notes": ["In HSE06 the crystal and the slab may have their open shells in different states, so its band edges are less sure.", "The surface stress isn't converged with thickness: a thinner slab gives -1.1 N/m.", "In the slab's middle, the orbitals that have a U started from the crystal's own filling. Near its faces they went on from a thinner slab's, which had started from that too. The free atoms were slightly shaken. Some or all of the outer Co ions ended in another filling than the crystal's. The outer ions' other fillings weren't searched, and one may lie lower.", "The remaining notes are on the crystal's structure and ground state.", "The magnetic order is undecided, since the lowest states are too close to rank with confidence.", "The gap depends on the order: in r²SCAN+U and on the same k-points, another state, with opposed spins and no net moment, has a gap that is 0.14 eV wider."]}, "run_times": {"this_property": ["The learned potential PET-OMat, first guess at the structure, which DFT may not use (36 atoms): 10 s on 4 vCPUs (Intel Xeon).", "The learned potential PET-OMat, screening and relaxations of candidate slabs, 5 runs: from 2.0 min (at most 96 atoms, 1 face) to 18 min (at most 200 atoms, 10 faces) on 16 vCPUs (AMD EPYC), summing to 32 min.", "r²SCAN+U relaxation in a fixed cell, 9 runs (spin-polarised): from 57 s (36 atoms, 40 k-points, 7 steps) to 9.7 min (108 atoms, 8 k-points, cell with vacuum, 7 steps) on 16 vCPUs (AMD EPYC), summing to 40 min.", "r²SCAN+U single point, 12 runs (spin-polarised): from 15 s (36 atoms, 40 k-points) to 2.2 min (108 atoms, 8 k-points, cell with vacuum) on 16 vCPUs (AMD EPYC), summing to 12 min.", "r²SCAN+U single point with band energies, 3 runs (spin-polarised, cell with vacuum): from 4.7 min (72 atoms, 16 k-points, bands at 38 k-points) to 6.4 min (108 atoms, 8 k-points, bands at 22 k-points) on 16 vCPUs (AMD EPYC), summing to 17 min.", "r²SCAN+U single point with band energies (36 atoms, 18 k-points, bands at 1 k-point, spin-polarised): 34 s on 4 vCPUs (AMD EPYC).", "HSE06 single point with band energies (36 atoms, 18 k-points, bands at 3 k-points, spin-polarised): 51 s on 16 vCPUs (AMD EPYC).", "HSE06 single point, 2 runs (spin-polarised, cell with vacuum): 74 min (36 atoms, 9 k-points) and 4.5 h (72 atoms, 3 k-points) on 16 vCPUs (AMD EPYC).", "HSE06 single point (72 atoms, 3 k-points, spin-polarised, cell with vacuum): 80 min on 32 vCPUs (Intel Xeon).", "Together these used 161 vCPU-hours.", "These runs were for 3 cuts of its faces together."]}}